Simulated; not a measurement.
{"formula": "SrWN3", "space_group": "P1", "property": "phonon spectrum", "method": {"name": "harmonic phonons by finite displacements in r²SCAN", "program": "Our DFT code for the forces and phonopy 4.13 for the dynamical matrices, with our own scripts for the force constants, their interpolation and the sums", "known_error": "In our tests of r²SCAN on insulators without moments, the highest optical frequency at Γ, without any longitudinal shift, was typically 1.3% from the measured one (91 crystals) and the entropy at 298 K 1.2% (62), with nine in ten within about 6 and 4%, but one soft polar mode was 30% too low. Those tests had phonopy's usual interpolation, and not this one, which hasn't been tested against measurement. It's least sure for the softest sound waves, which it can make too stiff or too soft, and so for the displacements, above all in layers, chains or molecules."}, "notes": ["The force constants are from frozen waves at 8 distinct wavevectors, on a superlattice that is at least 7 Å across. One further wave was calculated apart, and the interpolation doesn't use it.", "The LO–TO splitting is from Born charges and ε∞ found by perturbation theory in our DFT code with r²SCAN.", "The optical frequencies at Γ are without the shift of the longitudinal modes.", "On a superlattice under 10 Å across the displacements may be off by 5% or more, since it has few of the long waves on which they rest.", "The sums over the modes are given whether or not the crystal survives to each temperature, and leave out anharmonicity and thermal expansion.", "An instability between the calculated wavevectors could be missed, as could a weak one to a uniform strain.", "The Debye temperature is that of a Debye spectrum with the same mean frequency, and can lie far from the usual one, which rests on the sound waves.", "Wavevectors q are in the reciprocal axes of the conventional cell.", "The values leave out spin–orbit coupling.", "The remaining notes are on the crystal's structure and ground state.", "The gap in r²SCAN is typically 20 to 30% too narrow, by our tests."], "values": {"has_imaginary_modes": false, "highest_frequency_cm-1": 1014, "optical_frequencies_at_gamma_cm-1": [78, 90, 102, 105, 119, 135, 160, 180, 193, 253, 275, 325, 334, 340, 371, 393, 405, 457, 472, 488, 557, 632, 723, 817, 926, 933, 961], "highest_longitudinal_frequency_at_gamma_cm-1": 982, "frequencies_at_zone_boundary_cm-1": {"q = (0, 0, 1/2)": [47, 65, 67, 79, 102, 120, 129, 136, 145, 152, 160, 178, 268, 285, 326, 334, 342, 386, 394, 436, 444, 469, 491, 566, 669, 726, 837, 927, 946, 978], "q = (0, 1/2, 1/2)": [49, 77, 91, 98, 100, 110, 110, 127, 131, 167, 178, 186, 257, 294, 323, 342, 364, 372, 395, 410, 420, 476, 511, 560, 635, 725, 840, 925, 954, 980], "q = (0, 1/2, 0)": [67, 68, 75, 82, 97, 114, 129, 133, 139, 154, 170, 181, 253, 290, 325, 350, 366, 388, 399, 402, 434, 468, 501, 557, 665, 724, 868, 919, 949, 973], "q = (1/2, 0, 0)": [86, 93, 117, 122, 124, 139, 153, 160, 165, 174, 186, 192, 250, 289, 325, 328, 345, 378, 412, 420, 438, 463, 484, 579, 643, 793, 846, 901, 964, 1014], "q = (1/2, 1/2, 1/2)": [87, 99, 105, 110, 118, 133, 142, 169, 178, 183, 191, 198, 236, 307, 318, 335, 361, 363, 381, 420, 456, 463, 484, 578, 642, 791, 851, 901, 965, 1012], "q = (1/2, 1/2, 0)": [87, 97, 111, 120, 132, 139, 148, 166, 170, 177, 184, 198, 246, 297, 319, 340, 354, 383, 397, 410, 436, 445, 496, 568, 652, 789, 853, 896, 979, 1005], "q = (1/2, 0, 1/2)": [89, 105, 119, 122, 125, 135, 142, 159, 170, 178, 179, 198, 249, 294, 322, 341, 349, 369, 404, 416, 435, 454, 497, 568, 652, 787, 845, 898, 981, 1005]}, "dispersion_cm-1": {"(ζ, 0, 0)": {"ζ = 0": [0, 0, 0, 78, 91, 104, 105, 122, 138, 160, 180, 193, 253, 275, 328, 334, 348, 371, 396, 423, 457, 486, 507, 568, 633, 814, 825, 926, 936, 967], "ζ = 1/4*": [64, 68, 94, 107, 120, 126, 135, 150, 159, 168, 174, 190, 252, 282, 321, 340, 347, 363, 414, 437, 449, 460, 485, 571, 639, 801, 845, 911, 949, 989], "ζ = 1/2": [86, 93, 117, 122, 124, 139, 153, 160, 165, 174, 186, 192, 250, 289, 325, 328, 345, 378, 412, 420, 438, 463, 484, 579, 643, 793, 846, 901, 964, 1014]}, "(0, ζ, 0)": {"ζ = 0": [0, 0, 0, 78, 91, 102, 105, 122, 139, 165, 185, 193, 259, 282, 326, 335, 341, 392, 395, 427, 459, 472, 498, 559, 660, 723, 854, 929, 949, 969], "ζ = 1/4*": [33, 44, 74, 88, 92, 100, 113, 119, 144, 161, 178, 191, 256, 286, 325, 341, 352, 386, 396, 424, 444, 470, 500, 557, 663, 724, 861, 924, 949, 971], "ζ = 1/2": [67, 68, 75, 82, 97, 114, 129, 133, 139, 154, 170, 181, 253, 290, 325, 350, 366, 388, 399, 402, 434, 468, 501, 557, 665, 724, 868, 919, 949, 973]}, "(0, 0, ζ)": {"ζ = 0": [0, 0, 0, 78, 91, 102, 105, 120, 135, 165, 181, 196, 257, 282, 326, 339, 341, 387, 394, 441, 459, 473, 497, 563, 657, 730, 833, 932, 946, 974], "ζ = 1/4*": [24, 41, 72, 79, 90, 105, 114, 122, 143, 158, 174, 192, 259, 284, 326, 337, 342, 383, 396, 442, 449, 472, 494, 565, 663, 728, 835, 929, 947, 976], "ζ = 1/2": [47, 65, 67, 79, 102, 120, 129, 136, 145, 152, 160, 178, 268, 285, 326, 334, 342, 386, 394, 436, 444, 469, 491, 566, 669, 726, 837, 927, 946, 978]}}, "density_of_states": {"bin_width_cm-1": 100, "percent_of_modes": [9, 31, 6, 15, 15, 4, 3, 3, 4, 9, 1]}, "mean_frequency_cm-1": 380, "mean_frequency_by_element_cm-1": {"Sr": 135, "W": 194, "N": 524}, "debye_temperature_of_the_mean_frequency_K": 730, "widest_gap_cm-1": 53, "branch_groups": [{"branches": 12, "range_cm-1": [0, 208], "kinetic_energy_percent": {"Sr": 49, "W": 40, "N": 11}}, {"branches": 1, "range_cm-1": [236, 268], "kinetic_energy_percent": {"N": 82, "W": 14}}, {"branches": 1, "range_cm-1": [275, 307], "kinetic_energy_percent": {"N": 82, "W": 17}}, {"branches": 9, "range_cm-1": [316, 519], "kinetic_energy_percent": {"N": 93}}, {"branches": 1, "range_cm-1": [556, 579], "kinetic_energy_percent": {"N": 93}}, {"branches": 1, "range_cm-1": [632, 671], "kinetic_energy_percent": {"N": 99}}, {"branches": 2, "range_cm-1": [723, 868], "kinetic_energy_percent": {"N": 93}}, {"branches": 3, "range_cm-1": [896, 1014], "kinetic_energy_percent": {"N": 97}}], "zero_point_energy_meV_per_atom": 70.7, "vibrational_free_energy_meV_per_atom": {"50 K": 70, "100 K": 69, "200 K": 58, "298 K": 40, "600 K": -51, "1000 K": -225}, "vibrational_entropy_J_per_K_mol_atoms": {"50 K": 1.7, "100 K": 6.0, "200 K": 14.3, "298 K": 21.0, "600 K": 35.6, "1000 K": 47.6}, "isochoric_heat_capacity_J_per_K_mol_atoms": {"50 K": 3.8, "100 K": 8.9, "200 K": 15.1, "298 K": 18.5, "600 K": 22.7, "1000 K": 24.0}, "isochoric_specific_heat_at_298_K_J_per_g_K": 0.295, "mean_on_site_force_constant_N_per_m": {"Sr": 106, "W": 702, "N": 280}, "rms_displacement_along_one_axis_at_298_K_Å": {"Sr": 0.083, "W": 0.058, "N": 0.083}, "rms_displacement_along_one_axis_at_0_K_Å": {"Sr": 0.04, "W": 0.027, "N": 0.056}, "rms_displacement_by_axis_at_298_K_Å": {"Sr": {"a": 0.078, "b": 0.089, "c": 0.085}, "W": {"a": 0.053, "b": 0.062, "c": 0.063}, "N": {"a": 0.078, "b": 0.089, "c": 0.086}}}, "structure": {"cell": {"a": 3.666, "b": 6.343, "c": 6.63, "alpha": 110.07, "beta": 96.37, "gamma": 91.06}, "sites": [["Sr", "1a", 0, 0, 0], ["Sr", "1a", 0.063, 0.531, 0.4702], ["W", "1a", 0.4754, 0.5088, 0.9824], ["W", "1a", 0.5509, 0.0313, 0.477], ["N", "1a", 0.068, 0.101, 0.4238], ["N", "1a", 0.5142, 0.3341, 0.1436], ["N", "1a", 0.5217, 0.8064, 0.1672], ["N", "1a", 0.5648, 0.8615, 0.6422], ["N", "1a", 0.6461, 0.3712, 0.6832], ["N", "1a", 0.9494, 0.4867, 0.8472]], "relaxed_in": "r²SCAN", "starting_structure": "a calculated one from the Materials Project"}, "ground_state": {"method": "r²SCAN", "program": "our DFT code", "energy_above_hull_meV_per_atom": 51, "magnetic_order": "none"}, "notes_on_the_results": {"notes": ["For the interpolation, each force constant, apart from the dipoles' part, which is summed by Ewald's method, is shared among its pair's periodic images, with weights that fall as the seventh power of their distance, and the shares are then adjusted to meet Born and Huang's conditions of rotational invariance and zero stress. That leaves the modes at the superlattice's own wavevectors as they were calculated.", "Calculated apart, the lowest mode is 42 cm⁻¹ at q = (1/6, 1/6, −1/6), where the interpolation gives 37.", "The zone's boundary is listed only where a wave doubles the cell. The softest mode there has 48% of its kinetic energy on W, 38% on Sr and 13% on N.", "The dispersion's lines are in the reciprocal axes of the conventional cell, and run from Γ up to the wave that doubles the primitive cell. A point with * is interpolated, which is least sure for the lowest branches, and can make a real mode imaginary, or an imaginary one real. At ζ = 0 the longitudinal modes have their shift for that direction. On a superlattice under 10 Å across, a low mode with * can be off by half or more, as one was in our test of HfVGe.", "The remaining notes are on the crystal's structure and ground state.", "An estimate puts this formula's other structure higher. It rests on a stored DFT result in VASP's r²SCAN+rVV10, shifted by a fit to the scale of our DFT code's r²SCAN. Only the shift depends on a structure that a learned potential relaxed."]}, "run_times": {"this_property": ["Our DFT code, r²SCAN single point, 310 runs: from 6 s (10 atoms, 240 k-points) to 60 s (60 atoms, 40 k-points) on 16 vCPUs (AMD EPYC), summing to 95 min.", "Our DFT code, r²SCAN single point (10 atoms, 240 k-points): 44 s on 4 vCPUs (Intel Xeon).", "Our DFT code, r²SCAN DFPT permittivity and Born charges with their ground state (10 atoms, 112 k-points, further k-points of its own for the field's response): 26 s on 16 vCPUs (AMD EPYC).", "phonopy, phonon spectrum and thermal properties from given force constants (10 atoms): 5 s on 4 vCPUs (AMD EPYC).", "phonopy, phonon spectrum and thermal properties from given force constants (10 atoms): 42 s on 1 vCPU (Intel Xeon).", "phonopy, phonon density of states from given force constants (10 atoms): 17 s on 1 vCPU (Intel Xeon).", "phonopy, phonon dispersion from given force constants (10 atoms): 1 s on 1 vCPU (Intel Xeon).", "Together these used 25 vCPU-hours."]}}